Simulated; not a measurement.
{"formula": "Tl3La2PuTe6", "space_group": "C2/m", "property": "band gap", "method": {"name": "HSE06, without phonons or spin–orbit coupling", "program": "dft", "known_error": "We have no test on such magnets, and in our tests on four magnetic dioxides of actinides HSE06 missed the measured gap by 0.3 eV on average."}, "notes": ["Whether the gap is direct is judged in the zone of the magnetic cell, which is twice as large as the crystal's primitive cell and folds its bands.", "Spin–orbit coupling, which is left out, splits a partly filled f shell, and may change this gap markedly.", "The remaining notes are on the crystal's structure and ground state.", "A partly filled 5f shell has several states in r²SCAN, and a calculation can end in one that is up to 0.1 eV per atom above the lowest, with another gap and another ranking of the magnetic orders.", "r²SCAN+rVV10 can choose the wrong magnetic order, or give one to a crystal that really has none."], "caution": "The crystal's structure or ground state is in some doubt; see the notes after the results.", "structure": {"cell": {"a": 7.946, "b": 13.83, "c": 8.455, "beta": 108.41}, "sites": [["Tl", "2a", 0, 0, 0], ["Tl", "4g", 0, 0.332, 0], ["La", "4h", 0, 0.1663, 0.5], ["Pu", "2d", 0, 0.5, 0.5], ["Te", "4i", 0.2485, 0, 0.725], ["Te", "8j", 0.2373, 0.3363, 0.7224]], "relaxed_in": "r²SCAN+rVV10", "starting_structure": "a calculated one from the Alexandria database"}, "values": {"band_gap_eV": 1.41, "gap_type": "indirect, but nearly direct", "least_direct_gap_eV": 1.42, "band_gap_with_spin_orbit_eV": null}, "ground_state": {"method": "r²SCAN+rVV10", "program": "dft", "energy_above_hull_meV_per_atom": 0, "band_gap_eV": 0.63, "band_gap_with_spin_orbit_eV": 0.61, "magnetic_order": "antiferromagnetic"}, "notes_on_the_results": {"notes": ["HSE06 with spin–orbit coupling isn't set up here for magnets. The change that the coupling makes in r²SCAN+rVV10 would leave a gap of 1.39 eV, but what it does to this partly filled shell there needn't hold in HSE06.", "The remaining notes are on the crystal's structure and ground state.", "The ground state's moments on plutonium are the spins alone, without the orbital moments that spin–orbit coupling brings. The real moments on plutonium, and their order, may be quite different, or they may vanish.", "The ground state's band edges weren't searched for again with spin–orbit coupling, so its gap with that may be too wide."]}, "run_times": {"this_property": ["HSE06 single point with band energies, 2 runs (24 atoms, 8 k-points, bands at 4 k-points, spin-polarised): 22 min to 2.6 h each on 32 vCPUs (Intel Xeon).", "PBEsol+U single point, 2 runs (24 atoms, 4 k-points, spin-polarised): 60 to 88 s each on 4 vCPUs (Intel Xeon).", "PBEsol+U search for the lowest filling of the orbitals (24 atoms, 4 k-points, spin-polarised, light settings): 17 min on 4 vCPUs (Intel Xeon).", "Together these used 96 vCPU-hours."]}}